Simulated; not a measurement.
{"formula": "Ba2Fe3O8", "space_group": "P-1", "property": "altermagnetism and spin splitting", "method": {"name": "r²SCAN+U (U = 2.5 eV on Fe)", "program": "dft", "known_error": "Its classing of a given order agreed with a second analysis for all 137 antiferromagnets in our tests, so it is as sure as the calculated order and structure."}, "notes": ["These values belong to the calculated collinear order, which may well not be the real one, and another order would have others.", "The remaining notes are on the crystal's structure and ground state.", "In our tests on oxides, the gap in r²SCAN with a U missed measured ones by 0.5 eV on average, and was about as often too wide as too narrow.", "r²SCAN+U can choose the wrong magnetic order, or give one to a crystal that really has none.", "With a U, an order of the d orbitals can distort a crystal far more than it really does."], "caution": "The crystal's structure or ground state is in some doubt; see the notes after the results.", "structure": {"cell": {"a": 5.265, "b": 6.391, "c": 6.476, "alpha": 110.29, "beta": 112.62, "gamma": 94.62}, "sites": [["Ba", "2i", 0.2534, 0.7198, 0.4456], ["Fe", "1a", 0, 0, 0], ["Fe", "2i", 0.4206, 0.2716, 0.9681], ["O", "2i", 0.1019, 0.0242, 0.7617], ["O", "2i", 0.2507, 0.2878, 0.1844], ["O", "2i", 0.3051, 0.4718, 0.7899], ["O", "2i", 0.3613, 0.8746, 0.1546]], "relaxed_in": "r²SCAN+U (U = 2.5 eV on Fe)", "starting_structure": "a guess, made by putting other elements into a known structure and scaling its cell"}, "values": {"is_altermagnet": false, "largest_spin_moment_within_a_sphere_μB": 3.3}, "ground_state": {"method": "r²SCAN+U", "program": "dft", "energy_above_hull_meV_per_atom": 54, "magnetic_order": "antiferromagnetic"}, "notes_on_the_results": {"notes": ["In the calculated order, spins are opposed in all of the Fe2–Fe2 pairs at 2.81 Å and in all of the Fe1–Fe2 pairs at 2.82 Å. An element's sites are numbered as they come in the structure. The real crystal's pattern can be another.", "It isn't an altermagnet, since a translation takes one spin's atoms to the other's, which makes the two spins' bands the same at every k-point. None of the orders that were searched is one.", "The remaining notes are on the crystal's structure and ground state.", "The crystal's relaxation began in space group C2/m with 13 atoms in the primitive cell, and didn't keep that symmetry.", "Against the structure on which the magnetic orders were first compared, the lowest one's relaxation strains the crystal by up to 8.4% and shifts atoms by up to 0.92 Å."]}}